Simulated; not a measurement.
{"material": "amorphous Y₀.₆Zr₀.₄O₁.₇ on GaN", "family": "amorphous insulators on GaN and silicon carbide", "design": {"channel": "GaN", "host": "Y", "guest": "Zr", "share": 0.4, "nitrogen": 0}, "what": "band alignment of amorphous Y₀.₆Zr₀.₄O₁.₇ on GaN(0001)", "method": "The line-up is the mean of 10 stacks in r²SCAN, and the insulator's edges are the median of 6 vibrating cells in dielectric-dependent PBE0. All were quenched with the learned potential PET-MAD. The channel's edges are HSE06's, with spin–orbit coupling. The code is our DFT code, but for the channel's lattice and spin–orbit shift and the permittivity, which are VASP's. The interfaces are abrupt, with no interlayer. A stack has a gap if r²SCAN gives it over 0.3 eV at its one k-point. The others are averaged in, and the barriers are unsound if they are the majority. The optical permittivity is from r²SCAN in VASP.", "check_against_measurements": {"summary": "Barriers for holes were compared with 18 photoemission values from three groups, mostly of simple oxides on GaN. A change of insulator within one group's values was 0.63 eV off, against 1.03 eV for predicting no change, but among the metal oxides alone it was hardly better than predicting no change. Barriers for electrons failed the same check (1.6 eV off, no better than no change), and oxynitrides, the interface's own dipole and the other properties are unchecked.", "properties": {"barrier for holes": {"bar": "missed, with an error in a change of 0.63 eV, where 0.5 was allowed and predicting no change gives 1.03", "least_change_taken_as_resolved": "0.65 eV"}}, "failed": {"barrier for electrons": "an error in a change of 1.63 eV, against a bar of 0.50 and 1.60 for predicting no change"}}, "known_limit": "Against 12 measured cases on GaN and SiC, ten of this method's conduction edges were within about 0.8 eV, as often high as low. MgO's was about 3 eV too low, and that of an oxide of Al and Ti 1.5 eV too high. So a change in the barrier for electrons between insulators was no better than predicting none.", "caveats": ["By our own rule, a cell is partly crystallised if its cations' strongest Bragg peak is over half a perfect crystal's. Glassy ones have 0.15 to 0.4 of it, and some lie between.", "The hybrid's gaps of these glasses can miss those of real films by about 2 eV either way. Silica's is 9.9 eV against a measured 8.9 (Afanas'ev and Stesmans, 2000), and MgO's barriers on GaN are 2.3 eV for holes and 0.1 for electrons, against a measured 1.2 and 2.8 (Supardan and colleagues, 2019)."], "percent_of_stacks_with_a_gap": 100.0, "channel_gap_ev": 3.154, "values": {"electron_barrier_ev": 1.606, "hole_barrier_ev": 1.071, "insulator_gap_ev": 5.832, "density_g_cm3": 5.171, "optical_permittivity": 4.077}, "standard_errors_of_sampling": {"electron_barrier_ev": 0.142, "hole_barrier_ev": 0.127, "insulator_gap_ev": 0.08, "density_g_cm3": 0.04, "optical_permittivity": 0.047}, "partly_crystallised_but_counted_with_the_rest": {"stacks": "1 of 10", "cells_of_the_glass": "0 of 6"}, "definitions": "The barrier for holes is the channel's valence edge less the insulator's, and that for electrons is the insulator's conduction edge less the channel's. By our own rule, the glass's valence edge passes over one filled level for every 20 anions, which in oxides usually puts it 0.2 to 0.7 eV under the highest, and with nitrogen can put it further. Its conduction edge passes over up to as many empty levels that are spread over fewer than ten atoms.", "run_times": ["r²SCAN and HSE06 on the channel's crystal in our DFT code (4 atoms): 11 s on 16 vCPUs (Intel Xeon).", "melt, quench and vibrations of the glass with PET-MAD, 6 runs (100 atoms): 1,414 to 1,990 s each on 4 vCPUs (AMD EPYC).", "r²SCAN relaxation of the glass in our DFT code, 6 runs (100 atoms): 198 to 527 s each on 16 vCPUs (AMD EPYC, Intel Xeon).", "levels of the glass in our DFT code, once with HSE06 and twice with dielectric-dependent PBE0, 6 runs (100 atoms): 188 to 588 s each on 16 vCPUs (AMD EPYC, Intel Xeon).", "melt and quench of the insulator on the channel with PET-MAD, 10 runs (285 atoms): 1,338 to 1,732 s each on 16 vCPUs (AMD EPYC, Intel Xeon).", "r²SCAN relaxation of the stack in our DFT code, 10 runs (375 atoms): 435 to 827 s each on 16 vCPUs (AMD EPYC, Intel Xeon)."]}